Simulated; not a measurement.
{"formula": "La2ZnNiO6", "space_group": "C2/m", "property": "Bader charges", "method": {"name": "r²SCAN+U (U = 2.4 eV on Ni), with Bader's analysis of the density", "program": "our DFT code", "known_error": "In our tests on over 100 crystals, our DFT code's and VASP's mean charges of an element differed by 0.01 e in the median, and by about 0.3 e at most, in perchlorates, where our DFT code's match a calculation with all the electrons."}, "notes": ["A Bader charge is not an oxidation state: in a salt it's usually smaller, and in an alloy it also counts how the atoms share the space.", "Our own script averages the atoms' charges, and gives any maximum of the density on a bond between two like atoms of a non-metal or metalloid to those atoms.", "The remaining notes are on the crystal's structure and ground state.", "In a compound of low-spin Fe, Co or Ni without moments, the gap in r²SCAN+U can be too wide as well as too narrow."], "values": {"mean_charges_e": {"La": 2.16, "Zn": 1.42, "Ni": 1.52, "O": -1.21}, "mean_basin_volumes_Å3": {"La": 17.1, "Zn": 7.6, "Ni": 6.5, "O": 11.1}}, "structure": {"cell": {"a": 9.423, "b": 5.426, "c": 5.522, "beta": 125.44}, "sites": [["La", "4i", 0.2491, 0, 0.7453], ["Zn", "2a", 0, 0, 0], ["Ni", "2d", 0, 0.5, 0.5], ["O", "4i", 0.2601, 0, 0.1945], ["O", "8j", 0.0357, 0.2581, 0.2974]], "relaxed_in": "r²SCAN+U (U = 2.4 eV on Ni)", "starting_structure": "a calculated one from the Alexandria database"}, "ground_state": {"method": "r²SCAN+U", "program": "our DFT code", "energy_above_hull_meV_per_atom": 2, "magnetic_order": "none"}, "run_times": {"this_property": ["Our DFT code, r²SCAN+U single point with Bader charges (10 atoms, 7×7×7 k-mesh): 25 s on 4 vCPUs (AMD EPYC)."]}}